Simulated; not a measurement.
{"formula": "AgTa4Te8", "space_group": "R-3m", "property": "optical response and colour of a metal", "method": {"name": "r²SCAN+rVV10", "program": "dft", "known_error": "In our tests on 21 metals, its reflectance near 633 nm missed the measured one by 4 percentage points in the median, but by 19 to 28 in copper, TiN and AuAl₂, and in an earlier test by 38 in VN."}, "notes": ["The spectrum is that of independent particles, without local fields or spin–orbit coupling. The free electrons' damping isn't calculated, but taken as 0.1 eV. The transitions between bands are smeared by 0.1 eV, and their lifetimes, which would smooth peaks and dips, are left out.", "A reflectance is a flat surface's at normal incidence, and the colour is that of its mirror reflection in daylight. They and ε are means over polarisations. The film is free-standing and has that mean ε, and the sunlight is AM1.5G. The sphere is far smaller than the wavelength, and a value for a range is a mean over photon energy. The dip is the lowest clear local minimum from 390 to 750 nm, and its place is only rough.", "The lowest plasmon is taken as the first energy at which ε₁ rises through zero with an ε₂ under 2, or under 5 if that zero is sharp. The strongest peak of energy loss can lie far higher. Over 8 eV ε₁ often grazes zero, so the plasmon can be many eV wide, and another zero could have counted. Its energy hasn't been tested against measurement."], "values": {"unscreened_plasma_energy_of_free_electrons_eV": 2.78, "least_unscreened_plasma_energy_over_polarisations_eV": 1.36, "polarisation_of_plasmon_and_onset": "across c", "lowest_plasmon_eV": 17.87, "interband_onset_eV": null, "reflectance_percent": {"450 nm": 30, "550 nm": 31, "633 nm": 37, "650 nm": 39}, "permittivity_at_633_nm": {"ε1": 2.2, "ε2": 6.6}, "dip_in_reflectance": {"wavelength_nm": 460, "reflectance_percent": 30}, "interband_ε2": {"0.5 eV": 19, "0.75 eV": 15, "1 eV": 18, "1.25 eV": 17, "1.5 eV": 13, "2 eV": 6.3, "3 eV": 7.4, "5 eV": 10}, "colour_CIELAB": {"L*": 63, "a*": 5, "b*": 2, "C*": 5}, "sunlight_absorbed_by_an_opaque_piece_percent": 58, "daylight_through_a_10_nm_film_percent": 55, "width_of_hyperbolic_range_eV": 0.0, "absorption_of_a_small_sphere_in_water_um2_per_um3": {"400 to 700 nm": 16, "700 to 1350 nm": 7.0}, "mean_interband_ε2_from_800_to_2500_nm": 16}, "structure": {"cell": {"a": 7.37, "c": 22.988}, "sites": [["Ag", "3a", 0, 0, 0], ["Ta", "3b", 0, 0, 0.5], ["Ta", "9d", 0.5, 0, 0.5], ["Te", "6c", 0, 0, 0.2459], ["Te", "18h", 0.1665, 0.8335, 0.088]], "relaxed_in": "r²SCAN+rVV10", "starting_structure": "a calculated one from the Alexandria database"}, "ground_state": {"method": "r²SCAN+rVV10", "program": "dft", "energy_above_hull_meV_per_atom": 114, "magnetic_order": "none"}, "notes_on_the_results": {"notes": ["The free electrons' plasma energy is 2.78 eV (3.3 across c and 1.4 along c). The plasmon is given for light polarised across c, where the crystal conducts best. That polarisation's ε₁ first rises through zero at 2.09 eV, but with an ε₂ of 7.4 that is too damped to count as a plasmon. The lowest zero that is sharp, or has little loss, is the plasmon at 17.87 eV.", "Up to 8 eV, the mean ε₂ of the transitions between bands has local peaks of 18 at 1.0 eV and 12 at 4.4 eV. For light polarised across c, the ε₂ of the transitions between bands is already over 1 at 0.3 eV, the lowest energy that is looked at, so no onset is given. A clear window, in which it stays under 1 just above the plasmon, is looked for only where the plasmon lies under 5 eV.", "At 633 nm, by axis, ε is −1.2 + 8.2i across c and 9.0 + 3.5i along c. Depending on the polarisation, it reflects 42% across c and 27% along c, a contrast of 15 points.", "Between 0.5 and 5 eV, a small sphere of it in water absorbs with its most prominent peak at 2.10 eV, where its cross-section for each volume is 18 μm² per μm³ and ε is 0.13 + 7.3i for the polarisation that absorbs most. By 5 eV that cross-section has risen further, to 40. The sphere's plasmon needs ε₁ near −3.5 and a small ε₂.", "From 0.49 eV to 2.08 eV, ε₁ is negative for one polarisation and positive for another, and that is the widest of several such stretches. But to count as hyperbolic it has to be larger in size than ε₂ in both, and no such range is 0.05 eV wide. Within that stretch it comes nearest at 0.63 eV, where ε is −20 + 21i across c and 5.0 + 5.6i along c."]}, "run_times": {"this_property": ["r²SCAN+rVV10 single point with independent-particle optics (13 atoms, 196 k-points, 220 bands, k·p interpolation between the k-points): 66 s on 16 vCPUs (Intel Xeon)."]}}